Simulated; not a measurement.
{"formula": "Sr2Pd3AgGa4", "space_group": "P-4m2", "property": "plasma frequency and Fermi velocity", "method": {"name": "r²SCAN", "program": "The DFT code and BoltzTraP2 26.3.1", "known_error": "In our tests on 28 metals, its plasma frequencies missed the measured ones by 13% in the median and were mostly too high, most of all in the magnets Fe and FeSn, at 1.7 and 2.6 times the measured."}, "notes": ["BoltzTraP2 interpolated the bands from 1650 irreducible k-points. The sums over the Fermi surface are at 300 K, without spin–orbit coupling. The plasma frequency is Drude's, unscreened. All electrons are taken to have one mean free path λ, which isn't calculated. Correlations that make electrons heavier are left out."], "structure": {"cell": {"a": 4.494, "c": 10.088}, "sites": [["Sr", "2g", 0, 0.5, 0.2499], ["Pd", "1a", 0, 0, 0], ["Pd", "2g", 0, 0.5, 0.6232], ["Ag", "1b", 0.5, 0.5, 0], ["Ga", "1c", 0.5, 0.5, 0.5], ["Ga", "1d", 0, 0, 0.5], ["Ga", "2g", 0, 0.5, 0.8734]], "relaxed_in": "r²SCAN", "starting_structure": "a calculated one from the Alexandria database"}, "values": {"plasma_frequency_eV": 4.96, "rms_fermi_velocity_1e5_m_per_s": 6.26, "resistivity_times_mean_free_path_1e-16_ohm_m2": 13.2, "lowest_plasma_frequency_eV": 3.98, "highest_plasma_frequency_eV": 5.38, "resistivity_times_mean_free_path_along_best_axis_1e-16_ohm_m2": 10.9, "resistivity_times_mean_free_path_along_worst_axis_1e-16_ohm_m2": 22.9}, "ground_state": {"method": "r²SCAN", "program": "dft", "energy_above_hull_meV_per_atom": 37, "magnetic_order": "none"}, "notes_on_the_results": {"notes": ["The plasma frequency is 5.38 eV in the ab plane and 3.98 along c, with a root mean square of 4.96. On their own k-mesh, these sums have 0.49 states per eV and atom at the Fermi level.", "The resistivity times λ is 10.9 × 10⁻¹⁶ Ω m² in the ab plane and 22.9 along c, with a harmonic mean of 13.2."]}, "run_times": {"this_property": ["r²SCAN single point with band energies (10 atoms, 216 k-points, bands at 50 k-points): 33 s on 4 vCPUs (AMD EPYC).", "r²SCAN single point with band energies, 9 runs (10 atoms, 216 k-points): from 19 s (bands at 115 k-points) to 41 s (bands at 660 k-points) on 16 vCPUs (AMD EPYC), summing to 5.2 min.", "BoltzTraP2, band interpolation and Boltzmann transport, 5 runs (10 atoms, 10 bands): from 7 s (50 irreducible k-points) to 25 s (1,650 irreducible k-points) on 4 vCPUs (AMD EPYC), summing to 60 s.", "Together these used 89 vCPU-minutes."]}}